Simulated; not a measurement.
{"formula": "Nb2Co3Rh3", "space_group": "Pmmm", "property": "relaxed structure and formation energy", "method": {"name": "r²SCAN", "program": "dft", "known_error": "On magnetic metals in our tests, it missed measured formation enthalpies by 0.08 eV per atom and volumes by 2% on average. Its competing phases and elements may have used any of our builds. Put on one zero, their energies agreed within 0.13 meV per atom in nine of ten, but about one magnetic run in fifty ended in another state."}, "notes": ["A learned potential took the relaxation's first steps, and DFT finished it. No distortion of lower symmetry was looked for, except any that an order of spins or orbitals brings, so the crystal may be unstable against one.", "The hull is built from a list of measured and predicted phases of these elements, in the same method. Most of those were relaxed by a learned potential and then loosely by DFT, which in a few left the potential's cell as it was.", "In our tests the cohesive energies of 22 transition metals missed by 0.4 eV per atom on average, and a compound carries its elements' errors in proportion.", "The states at the Fermi level are averaged over about 0.1 eV.", "A label such as Co1 counts that element's sites, in the structure's order.", "The formation energy is relative to bcc Nb, ferromagnetic fcc Co (lower in r²SCAN than its usual form) and fcc Rh.", "Our list of phases has no other structure of this formula, so none was compared.", "r²SCAN puts the magnetic metals Cr, Fe and Co too low in energy beside many of their compounds, so one that has been made can seem unstable, most of all where that element is among its competing phases. In our tests, the formation energies of CoSb, Co₂P, Zr₂Co, HfCo₂, FeGe, FeSi and Cr₃Si lay about 0.1 to 0.2 eV per atom above measured ones, but those of Pt's alloys with Cr or Fe (CrPt₃, FePt, FePt₃ and Fe₃Pt) lay about as far below.", "r²SCAN can give a metal moments that are too large, or that the real one lacks, and can choose the wrong order."], "structure": {"cell": {"a": 3.716, "b": 3.772, "c": 7.681}, "sites": [["Nb", "2q", 0, 0, 0.2436], ["Co", "1b", 0.5, 0, 0], ["Co", "1e", 0, 0.5, 0], ["Co", "1g", 0, 0.5, 0.5], ["Rh", "1d", 0.5, 0, 0.5], ["Rh", "2t", 0.5, 0.5, 0.2421]], "relaxed_in": "r²SCAN", "before_relaxation": {"source": "a calculated one from the Alexandria database", "space_group": "Pmmm", "cell": {"a": 3.782, "b": 3.804, "c": 7.541}, "sites": [["Nb", "2q", 0, 0, 0.2424], ["Co", "1b", 0.5, 0, 0], ["Co", "1e", 0, 0.5, 0], ["Co", "1g", 0, 0.5, 0.5], ["Rh", "1d", 0.5, 0, 0.5], ["Rh", "2t", 0.5, 0.5, 0.2423]]}}, "values": {"formation_energy_eV_per_atom": -0.294, "energy_above_hull_meV_per_atom": 28, "cohesive_energy_eV_per_atom": 5.71, "band_gap_eV": 0.0, "states_at_fermi_level_per_eV_per_atom": 0.54, "unenhanced_sommerfeld_coefficient_mJ_per_K2_per_mol_of_atoms": 1.28, "density_g_per_cm3": 10.35, "volume_Å3_per_atom": 13.46, "magnetic_order": "ferromagnetic", "kind_of_order_is_decided_in_this_method": true, "net_moment_μB_per_formula_unit": 3.38, "dimensions_of_bonding": 3, "is_polar": false, "nearest_neighbours_Å": {"Co–Rh": 2.63, "Nb–Co": 2.64}, "neighbours": {"Nb": "6 Co (2 at 2.64, 2 at 2.66 and 2 at 2.73 Å) and 6 Rh (4 at 2.65 and 2 at 2.71 Å) [cuboctahedron]", "Co1": "4 Nb at 2.64 Å, 4 Co at 2.65 Å and 4 Rh at 2.65 Å [cuboctahedron]", "Co2": "4 Rh at 2.63 Å, 4 Co at 2.65 Å and 4 Nb at 2.66 Å [cuboctahedron]", "Co3": "8 Rh (4 at 2.65 and 4 at 2.72 Å) and 4 Nb at 2.73 Å [cuboctahedron]", "Rh1": "4 Co at 2.65 Å, 4 Nb at 2.71 Å and 4 Rh at 2.74 Å [cuboctahedron]", "Rh2": "6 Co (2 at 2.63, 2 at 2.65 and 2 at 2.72 Å), 4 Nb at 2.65 Å and 2 Rh at 2.74 Å [cuboctahedron]"}, "shortest_distances_of_other_pairs_Å": {"Nb–Nb": 3.72}, "lowest_mixture_of_other_formulas": [{"formula": "NbRh3", "space_group": "P6_3/mmc", "share_of_atoms": 0.5, "formation_energy_eV_per_atom": -0.582, "structure_is_from": "the Materials Project"}, {"formula": "NbCo", "space_group": "Pm-3m", "share_of_atoms": 0.25, "formation_energy_eV_per_atom": -0.127, "structure_is_from": "the Materials Project"}, {"formula": "Co", "share_of_atoms": 0.25}], "energy_above_that_mixture_meV_per_atom": 28}, "run_times": {"relaxation_and_ground_state": ["The learned potential PET-OMat, first guess at the structure, which DFT may not use (8 atoms): 11 s on 4 vCPUs (AMD EPYC).", "r²SCAN single point, 2 runs (8 atoms, spin-polarised): 31 s (90 k-points) and 54 s (294 k-points, light settings) on 4 vCPUs (AMD EPYC).", "r²SCAN relaxation, 4 runs (spin-polarised): from 16 s (8 atoms, 392 k-points, 6 steps) to 48 s (16 atoms, 180 k-points, 6 steps) on 16 vCPUs (AMD EPYC), summing to 1.8 min.", "r²SCAN single point, 8 runs (8 atoms, light settings): from 10 s (294 k-points) to 42 s (294 k-points, spin-polarised) on 4 vCPUs (AMD EPYC), summing to 3.1 min.", "r²SCAN single point, 14 runs (spin-polarised): from 15 s (8 atoms, 800 k-points) to 43 s (16 atoms, 400 k-points) on 16 vCPUs (AMD EPYC), summing to 5.3 min.", "r²SCAN single point with band energies (8 atoms, 800 k-points, bands at 342 k-points, spin-polarised): 21 s on 16 vCPUs (AMD EPYC).", "Together these used 2.3 vCPU-hours."]}}